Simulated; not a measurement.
{"material": "NbB on InGaP₂(001)", "family": "metallic compounds on III–V and II–VI semiconductors", "design": {"semiconductor": "InGaP2", "face": "(001)", "contact": "NbB"}, "name": "NbB on InGaP₂(001)", "semiconductor": "InGaP2", "semiconductor_face": "(001)", "contact": "NbB", "contact_structure": "relaxed from COD 1511254", "contact_space_group": "Cmcm", "spin": "none, so any magnetic order is left out", "terminating_element": null, "segregated_element": null, "method": "Periodic cells of alternating semiconductor and contact, each with two interfaces and its own orientation of the contact, which takes the strain. The learned potential PET-MAD chose each cell's endings and arrangement. Our DFT code then relaxed all but the semiconductor's middle in r²SCAN (PAW, 480 eV). A barrier joins r²SCAN's Fermi level to the bulk's HSE06 band edges through the electrostatic potential in that middle, with spin–orbit coupling in the valence edge. It and the interface energy are means of the cell's two interfaces. The interface energy is against the bulk semiconductor and the strained contact, whose strain energy is the learned potential's, at the chemical potentials given, which are in the middle of any range that is left free, and against the pure element for any added atoms. That with no reservoir has each cell at the potentials that favour it least, of those that the two crystals allow with the difference between the two mixed elements held as given. A relaxation has settled once its forces are under 0.12 eV/Å and the next step promises under 0.03 eV, or once they are under 0.35 eV/Å and two steps have gained under 0.03 eV.", "check_against_measurements": {"summary": "This method failed its comparison with measurements on such contacts. Against 47 published barriers of cleanly laid contacts on III–V crystals, nearly all pure metals and two on an antimony-covered face, it was 0.30 eV off (root mean square), and 0.19 eV too low on average. The difference between two contacts on one crystal was 0.22 eV off, which is worse than the 0.17 eV of predicting none, though the difference between two semiconductors under one metal did beat that. These compounds, the ordered alloys and interface energies are unchecked. So these values are this method's, and aren't known to be a real contact's.", "properties": {}}, "notes": ["with one cell, the barrier is that of the arrangement found, and another search could give a different one", "every interface is clean and at 0 K; the search lets the outer 3 to 4 Å of each crystal mix, which for a reactive metal can take up most or all of the contact, as that may be only 11 Å thick", "the search is short and can miss the lowest arrangement, and the barriers have no image lowering or band bending", "the k-mesh is shifted to leave out the zone's centre, so states at a band's very edge aren't sampled; a negative barrier means that the Fermi level lies in the band, and its size is rough", "VASP supplied the band edges' small steps from the k-mesh to the true extrema, and the spin–orbit shift", "the two mixed elements' chemical potentials differ as the energies of formation of InP and GaP do, or as nearly as the contact allows", "InGaP₂ is an ordered crystal, which stands for the alloy with equal parts"], "caution": "Some of these results are doubtful; see the notes after them.", "electron_barrier_eV": 0.85, "hole_barrier_eV": 0.88, "hse06_band_gap_eV": 1.73, "interface_energy_J_per_m2": 1.17, "interface_energy_with_no_reservoir_J_per_m2": 1.41, "values_are": "means over the cells", "cells_without_a_result": 0, "barrier_standard_error_eV": 0.14, "barrier_standard_error_is": "from the 0.14 eV by which such a contact's cells usually scatter", "chemical_potentials_against_the_elements_eV": {"In": -0.35, "Ga": -0.64, "P": -0.35, "Nb": -0.85, "B": -0.85}, "cells": [{"contact_face": "(010)", "contact_strains_percent": [-0.1, -4.1], "area_angstrom2": 80.1, "formula": "B48Ga20In21Nb48P48", "electron_barrier_eV": 0.85, "hole_barrier_eV": 0.88, "interface_energy_J_per_m2": 1.17, "rough_electron_barriers_at_the_semiconductors_upper_and_lower_faces_from_the_field_in_its_middle_eV": [0.74, 0.96], "k_mesh": [4, 4, 1], "largest_force_eV_per_angstrom": 0.137, "relaxation_settled": true, "thickest_mixed_layer_angstrom": 0.0, "contact_atoms": 96, "contact_atoms_over_3.6_angstrom_from_the_semiconductors": 50, "structure_from_the_learned_potential": {"lattice_angstrom": [[4.002, 8.004, 0.0], [-8.004, 4.002, 0.0], [-0.756, -4.562, 38.157]], "species": ["Nb", "Nb", "Nb", "Nb", "Nb", "Nb", "Nb", "Nb", "B", "B", "B", "B", "B", "B", "B", "B", "B", "B", "B", "B", "B", "B", "B", "B", "Nb", "Nb", "Nb", "Nb", "Nb", "Nb", "Nb", "Nb", "P", "P", "P", "P", "P", "P", "P", "In", "In", "In", "In", "In", "P", "P", "P", "P", "P", "Ga", "Ga", "Ga", "Ga", "Ga", "P", "P", "P", "P", "P", "In", "In", "In", "In", "In", "P", "P", "P", "P", "P", "Ga", "Ga", "Ga", "Ga", "Ga", "P", "P", "P", "P", "P", "In", "In", "In", "In", "In", "P", "P", "P", "P", "P", "Ga", "Ga", "Ga", "Ga", "Ga", "P", "P", "P", "P", "P", "In", "In", "In", "In", "In", "P", "P", "P", "P", "P", "Ga", "Ga", "Ga", "Ga", "Ga", "In", "P", "P", "P", "P", "P", "P", "Nb", "Nb", "Nb", "Nb", "Nb", "Nb", "Nb", "Nb", "B", "B", "B", "B", "B", "B", "B", "B", "B", "B", "B", "B", "B", "B", "B", "B", "Nb", "Nb", "Nb", "Nb", "Nb", "Nb", "Nb", "Nb", "Nb", "Nb", "Nb", "Nb", "Nb", "Nb", "Nb", "Nb", "B", "B", "B", "B", "B", "B", "B", "B", "B", "B", "B", "B", "B", "B", "B", "B", "Nb", "Nb", "Nb", "Nb", "Nb", "Nb", "Nb", "Nb"], "cartesian_positions_angstrom": [[-6.292, 4.425, -15.91], [-2.293, 2.428, -15.905], [0.705, 3.436, -15.901], [2.703, 7.427, -15.9], [-1.295, 9.42, -15.897], [-3.288, 5.433, -15.894], [-4.292, 8.431, -15.885], [-0.298, 6.432, -15.872], [-0.284, 1.427, -15.13], [-4.297, 3.423, -15.127], [-5.294, 6.417, -15.119], [-3.293, 10.436, -15.112], [0.711, 8.426, -15.11], [1.707, 5.444, -15.104], [-1.303, 4.437, -15.103], [-2.296, 7.42, -15.081], [-1.783, 0.929, -14.219], [-2.802, 3.925, -14.208], [-0.795, 7.932, -14.188], [0.203, 4.936, -14.183], [-5.791, 2.913, -14.184], [-6.788, 5.937, -14.182], [-4.799, 9.947, -14.178], [-3.804, 6.917, -14.168], [-5.801, 7.945, -13.346], [-0.81, 2.937, -13.336], [-3.77, 1.906, -13.334], [-2.797, 8.92, -13.3], [-7.761, 3.964, -13.288], [-4.805, 4.883, -13.28], [1.204, 6.952, -13.266], [-1.808, 5.92, -13.207], [0.236, 4.853, -12.105], [-3.88, 6.938, -12.098], [-4.745, 9.971, -12.081], [-1.727, 0.947, -12.037], [-2.805, 3.855, -11.994], [-0.853, 8.047, -11.98], [-6.254, 4.345, -11.26], [-2.004, 10.107, -10.068], [-1.977, 5.982, -10.055], [-6.033, 6.365, -9.771], [-1.996, 2.292, -9.799], [2.045, 5.238, -9.742], [-0.001, 5.998, -8.385], [-0.068, 9.996, -8.387], [-3.941, 9.975, -8.355], [-3.94, 6.002, -8.349], [-0.028, 2.058, -8.23], [-4.023, 4.0, -7.052], [-3.922, 7.996, -7.016], [-0.02, -0.019, -7.039], [-0.035, 4.051, -6.961], [0.016, 7.997, -7.071], [-6.013, 4.003, -5.731], [2.03, 4.008, -5.726], [1.99, 7.995, -5.731], [-2.039, 4.007, -5.699], [-1.951, 8.0, -5.708], [-2.001, 10.005, -4.164], [-6.003, 6.003, -4.164], [2.001, 6.003, -4.164], [-2.001, 2.001, -4.164], [-2.001, 6.003, -4.164], [0.0, 10.005, -2.616], [-4.002, 6.003, -2.616], [-4.002, 10.005, -2.616], [0.0, 2.001, -2.616], [0.0, 6.003, -2.616], [-4.002, 4.002, -1.308], [-4.002, 8.004, -1.308], [0.0, 0.0, -1.308], [0.0, 4.002, -1.308], [0.0, 8.004, -1.308], [-6.003, 4.002, 0.0], [2.001, 4.002, 0.0], [2.001, 8.004, 0.0], [-2.001, 4.002, 0.0], [-2.001, 8.004, 0.0], [-2.001, 10.005, 1.549], [-6.003, 6.003, 1.549], [2.001, 6.003, 1.549], [-2.001, 2.001, 1.549], [-2.001, 6.003, 1.549], [0.0, 10.005, 3.098], [-4.002, 6.003, 3.098], [-4.002, 10.005, 3.098], [0.0, 2.001, 3.098], [0.0, 6.003, 3.098], [-4.002, 4.002, 4.406], [-4.002, 8.004, 4.406], [0.0, 0.0, 4.406], [0.0, 4.002, 4.406], [0.0, 8.004, 4.406], [-5.968, 3.966, 5.736], [2.023, 3.98, 5.704], [1.997, 7.998, 5.704], [-2.043, 4.001, 5.743], [-2.013, 8.036, 5.707], [2.106, 5.989, 7.235], [-2.067, 6.045, 7.25], [-5.926, 5.978, 7.258], [-2.118, 1.978, 7.276], [-2.03, 9.993, 7.332], [0.014, 5.829, 8.616], [-0.011, 1.944, 8.638], [-3.996, 6.48, 8.853], [-0.076, 9.663, 8.927], [-3.978, 10.163, 8.933], [0.037, 3.888, 9.882], [0.157, 7.601, 10.094], [-0.197, 0.163, 10.127], [-4.068, 8.383, 10.489], [-3.847, 2.596, 11.066], [-3.947, 5.407, 11.138], [-1.674, 3.454, 11.334], [1.74, 4.327, 11.346], [1.954, 7.873, 11.777], [-1.064, 6.795, 12.081], [-7.019, 4.958, 12.104], [-2.17, 9.829, 12.136], [1.025, 5.877, 13.303], [-1.095, 1.875, 13.317], [-3.051, 7.82, 13.323], [-0.035, 8.851, 13.323], [-5.058, 3.867, 13.348], [-4.08, 10.921, 13.366], [-6.041, 6.895, 13.381], [-2.035, 4.848, 13.387], [-2.062, 9.863, 14.217], [-0.035, 3.87, 14.239], [-5.031, 8.874, 14.243], [-3.061, 2.866, 14.248], [-1.034, 6.852, 14.25], [-7.068, 4.884, 14.264], [-4.058, 5.861, 14.27], [1.945, 7.876, 14.302], [-4.555, 2.355, 15.152], [-3.554, 9.368, 15.152], [1.459, 4.378, 15.172], [0.452, 7.369, 15.179], [-1.548, 3.358, 15.18], [-0.554, 0.374, 15.193], [-2.558, 6.366, 15.194], [-5.55, 5.363, 15.196], [-1.551, 8.368, 15.94], [-6.555, 3.36, 15.952], [-0.54, 5.37, 15.963], [0.449, 2.368, 15.966], [-2.558, 1.369, 15.973], [-3.552, 4.361, 15.974], [2.454, 6.368, 15.976], [-4.549, 7.37, 15.977], [-0.549, 0.366, 17.828], [-3.548, 9.371, 17.822], [-4.554, 2.365, 17.823], [0.45, 7.371, 17.826], [1.452, 4.366, 17.828], [-5.553, 5.366, 17.828], [-2.548, 6.368, 17.824], [-1.55, 3.368, 17.827], [2.453, 6.37, 18.611], [-4.551, 7.368, 18.611], [-1.549, 8.37, 18.608], [-0.549, 5.368, 18.61], [0.452, 2.366, 18.613], [-6.552, 3.367, 18.61], [-3.55, 4.366, 18.613], [-2.55, 1.367, 18.613], [-4.05, 10.872, 19.616], [-3.049, 7.87, 19.613], [-0.049, 8.871, 19.618], [0.952, 5.87, 19.615], [-6.052, 6.868, 19.618], [-5.052, 3.867, 19.617], [-2.05, 4.868, 19.618], [-1.049, 1.867, 19.621], [-5.048, 8.871, 20.396], [-4.049, 5.868, 20.4], [-1.048, 6.869, 20.398], [-0.048, 3.866, 20.401], [-7.051, 4.869, 20.406], [-2.048, 9.872, 20.402], [-3.051, 2.866, 20.404], [1.952, 7.872, 20.401]]}, "structure_relaxed_in_r2scan": {"lattice_angstrom": [[4.002, 8.004, 0.0], [-8.004, 4.002, 0.0], [-0.762, -4.582, 38.22]], "species": ["Nb", "Nb", "Nb", "Nb", "Nb", "Nb", "Nb", "Nb", "B", "B", "B", "B", "B", "B", "B", "B", "B", "B", "B", "B", "B", "B", "B", "B", "Nb", "Nb", "Nb", "Nb", "Nb", "Nb", "Nb", "Nb", "P", "P", "P", "P", "P", "P", "P", "In", "In", "In", "In", "In", "P", "P", "P", "P", "P", "Ga", "Ga", "Ga", "Ga", "Ga", "P", "P", "P", "P", "P", "In", "In", "In", "In", "In", "P", "P", "P", "P", "P", "Ga", "Ga", "Ga", "Ga", "Ga", "P", "P", "P", "P", "P", "In", "In", "In", "In", "In", "P", "P", "P", "P", "P", "Ga", "Ga", "Ga", "Ga", "Ga", "P", "P", "P", "P", "P", "In", "In", "In", "In", "In", "P", "P", "P", "P", "P", "Ga", "Ga", "Ga", "Ga", "Ga", "In", "P", "P", "P", "P", "P", "P", "Nb", "Nb", "Nb", "Nb", "Nb", "Nb", "Nb", "Nb", "B", "B", "B", "B", "B", "B", "B", "B", "B", "B", "B", "B", "B", "B", "B", "B", "Nb", "Nb", "Nb", "Nb", "Nb", "Nb", "Nb", "Nb", "Nb", "Nb", "Nb", "Nb", "Nb", "Nb", "Nb", "Nb", "B", "B", "B", "B", "B", "B", "B", "B", "B", "B", "B", "B", "B", "B", "B", "B", "Nb", "Nb", "Nb", "Nb", "Nb", "Nb", "Nb", "Nb"], "cartesian_positions_angstrom": [[-6.274, 4.428, -15.928], [-2.271, 2.428, -15.96], [0.72, 3.438, -15.934], [2.726, 7.422, -15.958], [-1.27, 9.421, -15.928], [-3.258, 5.445, -15.941], [-4.27, 8.431, -15.926], [-0.282, 6.432, -15.904], [-0.266, 1.432, -15.155], [-4.272, 3.421, -15.154], [-5.282, 6.431, -15.132], [-3.264, 10.432, -15.12], [0.744, 8.424, -15.142], [1.735, 5.446, -15.122], [-1.291, 4.443, -15.127], [-2.274, 7.422, -15.091], [-1.755, 0.919, -14.273], [-2.781, 3.935, -14.264], [-0.765, 7.928, -14.202], [0.217, 4.949, -14.223], [-5.765, 2.909, -14.197], [-6.773, 5.948, -14.202], [-4.771, 9.946, -14.216], [-3.773, 6.922, -14.206], [-5.775, 7.942, -13.365], [-0.794, 2.936, -13.349], [-3.729, 1.92, -13.37], [-2.782, 8.932, -13.294], [-7.771, 3.97, -13.324], [-4.771, 4.892, -13.327], [1.254, 6.949, -13.27], [-1.818, 5.906, -13.174], [0.238, 4.844, -12.086], [-3.858, 6.927, -12.077], [-4.688, 9.983, -12.06], [-1.677, 0.987, -12.006], [-2.813, 3.854, -11.975], [-0.796, 8.042, -12.036], [-6.24, 4.384, -11.289], [-2.065, 10.171, -10.054], [-2.017, 5.792, -10.031], [-6.042, 6.373, -9.749], [-2.014, 2.258, -9.778], [2.034, 5.257, -9.756], [-0.016, 5.992, -8.397], [-0.094, 9.993, -8.383], [-3.972, 9.981, -8.335], [-3.956, 5.99, -8.329], [-0.039, 2.049, -8.218], [-4.041, 3.994, -7.037], [-3.931, 7.991, -7.01], [-0.038, -0.018, -7.023], [-0.043, 4.048, -6.961], [-0.001, 7.992, -7.074], [-6.031, 4.002, -5.719], [2.021, 4.008, -5.722], [1.972, 7.998, -5.722], [-2.05, 4.005, -5.694], [-1.958, 8.0, -5.701], [-2.001, 10.005, -4.164], [-6.003, 6.003, -4.164], [2.001, 6.003, -4.164], [-2.001, 2.001, -4.164], [-2.001, 6.003, -4.164], [0.0, 10.005, -2.616], [-4.002, 6.003, -2.616], [-4.002, 10.005, -2.616], [0.0, 2.001, -2.616], [0.0, 6.003, -2.616], [-4.002, 4.002, -1.308], [-4.002, 8.004, -1.308], [0.0, 0.0, -1.308], [0.0, 4.002, -1.308], [0.0, 8.004, -1.308], [-6.003, 4.002, 0.0], [2.001, 4.002, 0.0], [2.001, 8.004, 0.0], [-2.001, 4.002, 0.0], [-2.001, 8.004, 0.0], [-2.001, 10.005, 1.549], [-6.003, 6.003, 1.549], [2.001, 6.003, 1.549], [-2.001, 2.001, 1.549], [-2.001, 6.003, 1.549], [0.0, 10.005, 3.098], [-4.002, 6.003, 3.098], [-4.002, 10.005, 3.098], [0.0, 2.001, 3.098], [0.0, 6.003, 3.098], [-4.002, 4.002, 4.406], [-4.002, 8.004, 4.406], [0.0, 0.0, 4.406], [0.0, 4.002, 4.406], [0.0, 8.004, 4.406], [-5.976, 3.988, 5.713], [2.015, 4.003, 5.705], [1.992, 8.016, 5.698], [-2.036, 4.038, 5.741], [-2.015, 8.032, 5.709], [2.045, 6.014, 7.24], [-2.052, 6.065, 7.291], [-5.931, 5.991, 7.242], [-2.104, 2.008, 7.25], [-2.015, 10.013, 7.294], [0.006, 5.915, 8.722], [-0.012, 1.981, 8.627], [-4.02, 6.395, 8.884], [-0.061, 9.763, 8.887], [-3.989, 10.218, 8.856], [0.037, 3.905, 9.912], [0.128, 7.762, 10.17], [-0.178, 0.181, 10.114], [-4.14, 8.38, 10.304], [-3.895, 2.762, 11.023], [-4.032, 5.507, 11.249], [-1.65, 3.359, 11.372], [1.778, 4.369, 11.348], [1.99, 7.869, 11.871], [-1.058, 6.708, 12.094], [-7.019, 4.955, 12.073], [-2.22, 9.75, 12.016], [1.033, 5.856, 13.333], [-1.06, 1.849, 13.364], [-3.039, 7.802, 13.369], [-0.032, 8.819, 13.277], [-5.081, 3.835, 13.369], [-4.034, 10.903, 13.371], [-6.025, 6.872, 13.394], [-2.021, 4.809, 13.42], [-2.042, 9.84, 14.221], [-0.016, 3.851, 14.26], [-5.013, 8.855, 14.243], [-3.053, 2.839, 14.231], [-1.02, 6.833, 14.254], [-7.042, 4.863, 14.301], [-4.043, 5.834, 14.286], [1.964, 7.856, 14.322], [-4.536, 2.326, 15.142], [-3.535, 9.354, 15.159], [1.48, 4.364, 15.169], [0.467, 7.359, 15.185], [-1.529, 3.33, 15.19], [-0.531, 0.344, 15.22], [-2.545, 6.347, 15.216], [-5.528, 5.336, 15.21], [-1.535, 8.356, 15.972], [-6.532, 3.335, 15.992], [-0.524, 5.347, 15.986], [0.473, 2.352, 15.999], [-2.548, 1.347, 15.99], [-3.536, 4.332, 15.989], [2.476, 6.349, 15.996], [-4.53, 7.354, 15.992], [-0.532, 0.346, 17.853], [-3.532, 9.352, 17.847], [-4.538, 2.345, 17.851], [0.465, 7.352, 17.849], [1.468, 4.353, 17.85], [-5.536, 5.346, 17.851], [-2.53, 6.349, 17.842], [-1.537, 3.347, 17.845], [2.47, 6.353, 18.631], [-4.533, 7.35, 18.628], [-1.535, 8.351, 18.629], [-0.535, 5.348, 18.633], [0.466, 2.349, 18.63], [-6.532, 3.348, 18.631], [-3.536, 4.352, 18.63], [-2.533, 1.348, 18.632], [-4.035, 10.851, 19.635], [-3.034, 7.849, 19.637], [-0.036, 8.852, 19.637], [0.968, 5.851, 19.642], [-6.031, 6.849, 19.641], [-5.033, 3.85, 19.642], [-2.03, 4.85, 19.635], [-1.033, 1.851, 19.64], [-5.034, 8.853, 20.42], [-4.03, 5.848, 20.424], [-1.031, 6.85, 20.426], [-0.033, 3.846, 20.421], [-7.037, 4.849, 20.421], [-2.034, 9.856, 20.43], [-3.033, 2.85, 20.414], [1.97, 7.857, 20.417]]}}], "notes_on_the_results": {"notes": ["in cell 1 the two interfaces together are rich in the semiconductor's anions, as the search could choose among a face's endings and add atoms; a real contact with fewer to draw on could have another barrier", "the search could add or remove atoms at the chemical potentials given, as if from a reservoir, and the interface energy includes what that gained; had the two crystals been their only source, with pure elements left over or the alloy's proportions shifted, the same cells would give 1.41 J/m², or less if those elements reacted in turn", "along (001) this ordered alloy is a stack of pure planes, and the search tried only three of each face's four endings, so which parent compound's layer meets the contact, and a surplus of up to a plane, may come from that limit or from only a slight preference"]}, "run_times": ["structure search with the learned potential PET-MAD, 3 runs (176 to 192 atoms): 854 to 1,280 s each on 16 vCPUs (AMD EPYC).", "r²SCAN relaxation in our DFT code (185 atoms): 547 s on 16 vCPUs (Intel Xeon).", "r²SCAN single point in our DFT code (185 atoms): 2,215 s on 16 vCPUs (Intel Xeon)."]}